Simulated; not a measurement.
{"subject": "A step of wet etching: the Si–Ge bond of Si(OH)₂F–GeH₃, attacked in water by OH⁻, with 3 further water molecules", "context": "The cluster is a free molecule that stands for one site of SiGe, with no lattice to hold it. The etchant is met in TMAH, KOH and ammonia baths. Clusters and etchants are crossed systematically, so this needn't be a workable etch, and one step's rate isn't a film's etch rate.", "cluster_smiles": "O[Si:1](O)(F)[GeH3:2]", "etchant_smiles": "[OH-:3]", "numbered_atoms": "1 is the centre, 2 leaves it, and 3 or an atom like it attacks. Protons on N, O, S and halogens are free to move, so the names are of the starting forms.", "total_charge": -1, "method": {"search": "A learned potential (OrbMol-v2), with a correction for the solvent that we fitted to DFT, searched at random for the complexes, intermediates and saddles, with protons passing directly or by way of the other molecules. It kept only paths on which the named etchant breaks the named bond, though a water may bind the centre too, and which leave the cluster's other bonds whole. So an attack by another of the molecules, on another bond or on a capping group may be faster. Most of that search ran on a quicker network that we taught to copy the potential, which then refined the lowest. All structures are closed shells, so no path by way of radicals, or of the solid's own electrons and holes, was searched.", "structures_and_vibrations": "B3LYP-D4 in PySCF, in a C-PCM continuum of water with SMD's radii (but at least 2 Å for metals), then converged the lowest candidates, followed each saddle downhill to both its ends by relaxations in short steps, and gave the vibrations, by differences of its forces. Its basis is def2-SVP on H to F, and def2-TZVP on heavier atoms without the main groups' f functions, with diffuse functions on N, chalcogens and halogens. Every structure, vibration and energy here is from DFT or beyond. ", "energies": "Final energies are single points by PySCF, in the def2-TZVPD basis with density fitting, in SMD's continuum of water at 25 °C, with SMD18's radii for Br and I and at least 2 Å for each metal. Elements past Kr have def2's scalar-relativistic core potentials, and there is no other relativity, no spin–orbit coupling and no counterpoise correction. The second continuum is C-PCM, with 1.2 times the van der Waals radii (1.32 Å for H, and at least 2.4 Å for metals) and no surface tensions. The values in a vacuum are on the same structures. There most ions with two or more negative charges don't bind their last electrons, which only the basis holds in. CCSD(T) is a composite estimate of its basis limit in a vacuum, with ωB97M-V's solvation energy added: Hartree–Fock in quadruple zeta, MP2's correlation extrapolated from triple and quadruple zeta (both by PySCF), and Psi4's DLPNO-CCSD(T) less its local MP2 in triple zeta, with its normal cut-offs, but for a tight one on pairs and looser ones on triples. The bases are jun-cc-pV(n+d)Z for H, B to F and Al to Cl, cc-pwCVnZ for the d block, and aug-cc-pwCVnZ less its highest diffuse shell for the heavier p block, with core potentials from Cu on. The d block's outer cores and the heavier p block's d shells are correlated, and other cores are frozen. On 14 small reactions of ours, the local approximation was 0.014 eV (0.6% of their mean size) from canonical CCSD(T) on average, and at most 0.04 eV (3%), and bound every complex a little too weakly.", "charges_and_bond_orders": "Charges, Wiberg's bond orders (both in intrinsic atomic orbitals) and frontier levels are ωB97M-V's in SMD. Atoms are numbered by their lines in that point's own structure, and angles are in degrees.", "free_energies": "A free energy adds to each method's energy the zero-point and thermal terms of a rigid rotor and harmonic oscillator, with Grimme's free-rotor entropy for soft modes, at 1 mol/L. Each state is the lowest arrangement that was found for it, with no symmetry number or entropy of conformers, so values are for one bond. Changes of conformer and of hydrogen bonds, the moves of protons away from an intermediate's centre or within the reactants' and products' complexes, and a metal's uptake of water are all taken to be fast.", "barriers_and_rates": "The barrier is the largest rise in free energy along the path, from the separate reactants, their complex, or any intermediate that is reached before that rise's top. B3LYP-D4, with estimated thermal terms, judges which minima off the path are so reached. But where such a minimum seemed deep enough to raise the barrier, and its way in lay within about 30 kJ/mol of that top, ωB97M-V at 25 °C settles it for all methods. Every method's barrier is along the path that is lowest by ωB97M-V, which needn't be its own lowest. Rates are Eyring's, with no tunnelling or recrossing. The continuum is that of pure water at 25 °C at every temperature, which is a rough stand-in for a hot or concentrated bath, and its own entropy is counted in the energy. Bringing molecules together costs a gas's entropy here, so a barrier from the separate reactants probably grows too fast with temperature, by roughly 15 kJ/mol in 100 K, and these rates give no reliable activation energy."}, "known_errors": "These calculations missed their check against measurements, in every method. On 31 measured rates of molecules in water, ωB97M-V's barriers are 13 kJ/mol (17%) off on average, which is over a hundredfold in rate. It orders 49 of 53 clearly different pairs of molecules' rates rightly, but its differences are about as far off as the measured ones are large. Against 19 etch rates of Si, Ge and their compounds, each taken as one site's barrier, it's 27 kJ/mol (30%) off, and orders only 16 of 21 clear pairs rightly, so it doesn't predict selectivities. Its 22 activation energies are 30 kJ/mol (51%) too low on average. No molecule tested an oxidation, fluoride's attack on Si, or any bond of Si or Ge but Si–O, and nothing tested HfO₂, ZrO₂, a low-k film or any III–V compound but AlN. For bonds of Ge, ωB97M-V rightly makes SiGe slower than Si in TMAH, but with a barrier 40 kJ/mol (46%) too high. That of Ge in H₂O₂ is 57 (83%) too high, which wrongly makes it slower than Si there, though it really etches far faster. Water's own path also runs in such a bath, so a barrier above water's doesn't mean that this etchant slows the step. In our own tests, three new searches in place of the one, with an earlier and less thorough way of following them up, moved 102 barriers by 4 kJ/mol (6%) on average, 13 of them by over 10, and by at most 26. Converging and vibrating the structures again in a triple-zeta basis on every atom moved 21 smaller cases' barriers by 1.2 kJ/mol (1.4%) on average, and by at most 4. The forces leave out the grid's response. Adding it, on a finer grid, moved 34 structures' free energies by 0.3 kJ/mol on average (0.4% of a typical barrier), and by at most 3.", "separate_reactants": {"about": "The zero of every level is the cluster alone at 1 mol/L, and the etchant together with its waters at 1 mol/L, each in the continuum.", "cluster": {"centre": "Si2", "centre's_charge": 1.64, "centre's_neighbours": [{"atoms": "Si2–Ge5", "group": "GeH₃, which leaves", "length_ang": 2.38, "bond_order": 0.9, "charge": 0.14}, {"atoms": "Si2–O1", "group": "OH", "length_ang": 1.636, "bond_order": 0.77, "charge": -0.91, "hydrogen_bonds_accepted": 0, "angle_from_the_leaving_atom": 115}, {"atoms": "Si2–O3", "group": "OH", "length_ang": 1.636, "bond_order": 0.77, "charge": -0.91, "hydrogen_bonds_accepted": 0, "angle_from_the_leaving_atom": 115}, {"atoms": "Si2–F4", "group": "F", "length_ang": 1.628, "bond_order": 0.6, "charge": -0.59, "hydrogen_bonds_accepted": 0, "angle_from_the_leaving_atom": 108}], "highest_filled_eV": -10.165, "lowest_empty_eV": 0.762}, "etchant_with_its_waters": {"molecules": "OH⁻ + 3 H₂O", "highest_filled_eV": -9.85}}, "mechanism": "associative: the centre takes a new group, and the bond breaks afterwards", "lowest_path_found": [{"point": "the reactants' complex", "molecules": "GeSiH₄O₂F⁻ + 4 H₂O", "free_energy_at_25_C_kJ_per_mol": {"ωB97M-V": -23.0, "PBE0-D3(BJ)": -25.0, "r²SCAN-D4": -28.5, "LC-ωPBE-D3(BJ)": -17.4, "ωB97M-V in C-PCM": -28.6}, "energy_without_thermal_terms_by_ωB97M-V_kJ_per_mol": -101.4, "centre": "Si2", "centre's_charge": 1.6, "centre's_neighbours": [{"atoms": "Si2–Ge5", "group": "GeH₃, which leaves", "length_ang": 2.392, "bond_order": 0.85, "charge": 0.08}, {"atoms": "Si2–O1", "group": "O", "length_ang": 1.583, "bond_order": 1.0, "charge": -1.08, "hydrogen_bonds_accepted": 2, "angle_from_the_leaving_atom": 113}, {"atoms": "Si2–O3", "group": "OH", "length_ang": 1.652, "bond_order": 0.73, "charge": -0.95, "hydrogen_bonds_accepted": 0, "angle_from_the_leaving_atom": 110}, {"atoms": "Si2–F4", "group": "F", "length_ang": 1.645, "bond_order": 0.57, "charge": -0.61, "hydrogen_bonds_accepted": 0, "angle_from_the_leaving_atom": 104}]}, {"point": "saddle 1", "what": "Between the two ends of its descents, Si2–O6 forms.", "unstable_mode_per_cm": "81i", "that_mode_mostly_changes": ["Si2–O6"], "free_energy_at_25_C_kJ_per_mol": {"ωB97M-V": 28.4, "PBE0-D3(BJ)": 29.7, "r²SCAN-D4": 21.3, "LC-ωPBE-D3(BJ)": 35.5, "ωB97M-V in C-PCM": 14.5}, "energy_without_thermal_terms_by_ωB97M-V_kJ_per_mol": -46.6, "centre": "Si2", "centre's_charge": 1.6, "centre's_neighbours": [{"atoms": "Si2–Ge5", "group": "GeH₃, which leaves", "length_ang": 2.376, "bond_order": 0.89, "charge": 0.13}, {"atoms": "Si2–O1", "group": "OH", "length_ang": 1.642, "bond_order": 0.77, "charge": -0.93, "hydrogen_bonds_accepted": 0, "angle_from_the_leaving_atom": 119}, {"atoms": "Si2–O3", "group": "OH", "length_ang": 1.642, "bond_order": 0.77, "charge": -0.93, "hydrogen_bonds_accepted": 0, "angle_from_the_leaving_atom": 118}, {"atoms": "Si2–F4", "group": "F", "length_ang": 1.657, "bond_order": 0.55, "charge": -0.63, "hydrogen_bonds_accepted": 0, "angle_from_the_leaving_atom": 101}, {"atoms": "Si2–O6", "group": "OH", "length_ang": 2.561, "bond_order": 0.15, "charge": -0.91, "hydrogen_bonds_accepted": 2, "angle_from_the_leaving_atom": 78}]}, {"point": "intermediate 1", "what": "an adduct", "molecules": "GeSiH₆O₃F⁻ + 3 H₂O", "free_energy_at_25_C_kJ_per_mol": {"ωB97M-V": -25.1, "PBE0-D3(BJ)": -15.8, "r²SCAN-D4": -19.7, "LC-ωPBE-D3(BJ)": -19.2, "ωB97M-V in C-PCM": -29.9}, "energy_without_thermal_terms_by_ωB97M-V_kJ_per_mol": -102.3, "centre": "Si2", "centre's_charge": 1.6, "centre's_neighbours": [{"atoms": "Si2–Ge5", "group": "GeH₃, which leaves", "length_ang": 2.402, "bond_order": 0.83, "charge": 0.08}, {"atoms": "Si2–O1", "group": "OH", "length_ang": 1.697, "bond_order": 0.67, "charge": -0.89, "hydrogen_bonds_accepted": 1, "angle_from_the_leaving_atom": 121}, {"atoms": "Si2–O3", "group": "OH", "length_ang": 1.687, "bond_order": 0.7, "charge": -0.92, "hydrogen_bonds_accepted": 0, "angle_from_the_leaving_atom": 122}, {"atoms": "Si2–F4", "group": "F", "length_ang": 1.774, "bond_order": 0.45, "charge": -0.67, "hydrogen_bonds_accepted": 0, "angle_from_the_leaving_atom": 86}, {"atoms": "Si2–O8", "group": "OH", "length_ang": 1.77, "bond_order": 0.53, "charge": -0.87, "hydrogen_bonds_accepted": 2, "angle_from_the_leaving_atom": 92}]}, {"point": "saddle 2", "what": "Between the two ends of its descents, Si2–Ge5 breaks.", "unstable_mode_per_cm": "108i", "that_mode_mostly_changes": ["Si2–Ge5"], "free_energy_at_25_C_kJ_per_mol": {"ωB97M-V": -18.2, "PBE0-D3(BJ)": -10.9, "r²SCAN-D4": -16.5, "LC-ωPBE-D3(BJ)": 3.6, "ωB97M-V in C-PCM": -27.6}, "energy_without_thermal_terms_by_ωB97M-V_kJ_per_mol": -90.2, "centre": "Si2", "centre's_charge": 1.85, "centre's_neighbours": [{"atoms": "Si2–Ge5", "group": "GeH₃, which leaves", "length_ang": 2.963, "bond_order": 0.37, "charge": -0.29}, {"atoms": "Si2–O1", "group": "OH", "length_ang": 1.649, "bond_order": 0.73, "charge": -0.9, "hydrogen_bonds_accepted": 1, "angle_from_the_leaving_atom": 88}, {"atoms": "Si2–O3", "group": "OH", "length_ang": 1.659, "bond_order": 0.73, "charge": -0.91, "hydrogen_bonds_accepted": 0, "angle_from_the_leaving_atom": 85}, {"atoms": "Si2–F4", "group": "F", "length_ang": 1.66, "bond_order": 0.53, "charge": -0.64, "hydrogen_bonds_accepted": 0, "angle_from_the_leaving_atom": 178}, {"atoms": "Si2–O8", "group": "OH", "length_ang": 1.66, "bond_order": 0.72, "charge": -0.91, "hydrogen_bonds_accepted": 0, "angle_from_the_leaving_atom": 85}]}, {"point": "intermediate 2", "what": "an intermediate with the bond broken and a new group on the centre", "molecules": "SiH₃O₃F + GeH₃⁻ + 3 H₂O", "free_energy_at_25_C_kJ_per_mol": {"ωB97M-V": -49.7, "PBE0-D3(BJ)": -44.8, "r²SCAN-D4": -51.6, "LC-ωPBE-D3(BJ)": -23.5, "ωB97M-V in C-PCM": -59.4}, "energy_without_thermal_terms_by_ωB97M-V_kJ_per_mol": -119.9, "centre": "Si2", "centre's_charge": 1.99, "centre's_neighbours": [{"atoms": "Si2–Ge5", "group": "GeH₃, which leaves", "length_ang": 4.214, "bond_order": 0, "charge": -0.36}, {"atoms": "Si2–O1", "group": "OH", "length_ang": 1.617, "bond_order": 0.79, "charge": -0.94, "hydrogen_bonds_accepted": 0, "angle_from_the_leaving_atom": 113}, {"atoms": "Si2–O3", "group": "OH", "length_ang": 1.624, "bond_order": 0.78, "charge": -0.94, "hydrogen_bonds_accepted": 0, "angle_from_the_leaving_atom": 46}, {"atoms": "Si2–F4", "group": "F", "length_ang": 1.613, "bond_order": 0.61, "charge": -0.59, "hydrogen_bonds_accepted": 0, "angle_from_the_leaving_atom": 141}, {"atoms": "Si2–O6", "group": "OH", "length_ang": 1.628, "bond_order": 0.75, "charge": -0.92, "hydrogen_bonds_accepted": 1, "angle_from_the_leaving_atom": 71}]}, {"point": "saddle 3", "what": "Between the two ends of its descents, H11 moves from O3 to Ge5.", "unstable_mode_per_cm": "1365i", "that_mode_mostly_changes": ["O3–H11", "Ge5–H11"], "free_energy_at_25_C_kJ_per_mol": {"ωB97M-V": -32.9, "PBE0-D3(BJ)": -30.5, "r²SCAN-D4": -44.7, "LC-ωPBE-D3(BJ)": -14.0, "ωB97M-V in C-PCM": -42.9}, "energy_without_thermal_terms_by_ωB97M-V_kJ_per_mol": -94.1, "centre": "Si2", "centre's_charge": 1.95, "centre's_neighbours": [{"atoms": "Si2–Ge5", "group": "GeH₃, which leaves", "length_ang": 4.104, "bond_order": 0, "charge": -0.09}, {"atoms": "Si2–O1", "group": "OH", "length_ang": 1.636, "bond_order": 0.76, "charge": -0.95, "hydrogen_bonds_accepted": 0, "angle_from_the_leaving_atom": 151}, {"atoms": "Si2–O3", "group": "OH", "length_ang": 1.601, "bond_order": 0.87, "charge": -1.02, "hydrogen_bonds_accepted": 1, "angle_from_the_leaving_atom": 42}, {"atoms": "Si2–F4", "group": "F", "length_ang": 1.622, "bond_order": 0.6, "charge": -0.6, "hydrogen_bonds_accepted": 0, "angle_from_the_leaving_atom": 102}, {"atoms": "Si2–O7", "group": "OH", "length_ang": 1.639, "bond_order": 0.74, "charge": -0.95, "hydrogen_bonds_accepted": 0, "angle_from_the_leaving_atom": 77}], "other_changing_bonds": [{"atoms": "O3–H11", "length_ang": 1.275, "bond_order": 0.35}, {"atoms": "Ge5–H11", "length_ang": 1.82, "bond_order": 0.57}]}, {"point": "the products' complex", "molecules": "SiH₂O₃F⁻ + GeH₄ + 3 H₂O", "free_energy_at_25_C_kJ_per_mol": {"ωB97M-V": -118.7, "PBE0-D3(BJ)": -103.7, "r²SCAN-D4": -116.0, "LC-ωPBE-D3(BJ)": -108.9, "ωB97M-V in C-PCM": -115.8}, "energy_without_thermal_terms_by_ωB97M-V_kJ_per_mol": -181.8, "centre": "Si2", "centre's_charge": 1.92, "centre's_neighbours": [{"atoms": "Si2–Ge5", "group": "GeH₄, which leaves", "length_ang": 4.175, "bond_order": 0, "charge": 0.38}, {"atoms": "Si2–O1", "group": "OH", "length_ang": 1.641, "bond_order": 0.74, "charge": -0.96, "hydrogen_bonds_accepted": 0}, {"atoms": "Si2–O3", "group": "OH", "length_ang": 1.655, "bond_order": 0.71, "charge": -0.93, "hydrogen_bonds_accepted": 0}, {"atoms": "Si2–F4", "group": "F", "length_ang": 1.634, "bond_order": 0.58, "charge": -0.61, "hydrogen_bonds_accepted": 0}, {"atoms": "Si2–O6", "group": "O", "length_ang": 1.575, "bond_order": 0.99, "charge": -1.09, "hydrogen_bonds_accepted": 2}]}], "barrier": {"at_25_C_kJ_per_mol": {"ωB97M-V": 51.3, "PBE0-D3(BJ)": 54.6, "r²SCAN-D4": 49.8, "LC-ωPBE-D3(BJ)": 52.9, "ωB97M-V in C-PCM": 43.0}, "range_over_the_methods_kJ_per_mol": 11.6, "that_range_as_percent_of_ωB97M-V's_barrier": 23, "by_ωB97M-V_it_runs": "from the reactants' complex to saddle 1", "its_parts_by_ωB97M-V_kJ_per_mol": {"energy_in_a_vacuum": 51.1, "the_continuum": 3.7, "zero_point_energy": -6.7, "thermal_enthalpy": -3.2, "minus_T_times_entropy": 6.4}, "the_same_rise_by_the_structures'_B3LYP-D4_kJ_per_mol": 56.2}, "rates": [{"celsius": 25, "barrier_by_ωB97M-V_kJ_per_mol": 51.3, "log10_of_the_rate_per_second_with_1_mol_per_L_of_etchant": {"ωB97M-V": 3.8, "PBE0-D3(BJ)": 3.2, "r²SCAN-D4": 4.1, "LC-ωPBE-D3(BJ)": 3.5, "ωB97M-V in C-PCM": 5.3}, "log10_of_the_dilute_rate_constant_from_the_separate_reactants_by_ωB97M-V_L_per_mol_s": 7.8}, {"celsius": 80, "barrier_by_ωB97M-V_kJ_per_mol": 52.2, "log10_of_the_rate_per_second_with_1_mol_per_L_of_etchant": {"ωB97M-V": 5.2, "PBE0-D3(BJ)": 4.7, "r²SCAN-D4": 5.4, "LC-ωPBE-D3(BJ)": 4.9, "ωB97M-V in C-PCM": 6.4}}], "net_reaction": {"about": "That bond's reaction with the neutral reagent, between separate molecules in the continuum with no explicit water, each at 1 mol/L but for water, which is pure. Against eight measured equilibria, ωB97M-V's net reactions are 28 kJ/mol (109%) too favourable for the four in which HF replaces a borate's OH, and 6 (47%) off on average for the rest.", "smiles": "O + O[Si](O)(F)[GeH3] >> O[Si](O)(O)F + [GeH4]", "free_energy_at_25_C_kJ_per_mol": {"ωB97M-V": -109.7, "PBE0-D3(BJ)": -95.3, "r²SCAN-D4": -108.1, "LC-ωPBE-D3(BJ)": -101.3, "CCSD(T)": -108.3, "ωB97M-V in C-PCM": -115.2}, "energy_without_thermal_terms_by_ωB97M-V_kJ_per_mol": -92.9}, "other_saddles_or_held_points": {"about": "These are the structures' own B3LYP-D4 energies, with no thermal terms, above the reactants' complex. None is on the paths above.", "list": [{"between": ["the reactants' complex", "an adduct"], "is_a_saddle": true, "energy_kJ_per_mol": 68.2, "changing_bonds_ang": ["O–H 1.04", "Si–O 2.25", "O–H 1.51"]}, {"between": ["intermediate 1", "an adduct"], "is_a_saddle": true, "energy_kJ_per_mol": 74.8, "changing_bonds_ang": ["O–H 1.05", "O–H 1.22", "O–H 1.21", "O–H 1.48"]}]}, "starts_in_the_search": 9236, "series": ["Si–GeH₃, with OH or F on the centre, in which what changes is the number of F groups on the centre", "Si(OH)₂F–GeH₃ with each etchant"], "structures_ang": {"the separate cluster": ["O 0.537 -1.932 0.623", "Si 0.707 -0.336 0.307", "O 1.909 -0.325 -0.802", "F 1.263 0.384 1.657", "Ge -1.282 0.798 -0.342", "H -0.150 -2.229 1.241", "H 2.162 0.509 -1.227", "H -1.829 0.169 -1.636", "H -2.340 0.675 0.769", "H -0.977 2.286 -0.590"], "the reactants' complex": ["O -1.386 -0.454 0.767", "Si -0.314 0.314 1.643", "O 1.134 -0.459 1.828", "F -0.807 0.457 3.205", "Ge 0.062 2.564 0.927", "O -0.826 -2.867 -0.156", "O 1.178 0.208 -2.184", "O -1.520 0.263 -1.767", "O 1.750 -1.861 -0.420", "H -0.913 -3.511 0.562", "H 1.444 -0.973 1.034", "H 0.732 3.434 2.017", "H -1.248 3.282 0.526", "H 0.992 2.623 -0.308", "H -1.081 -1.982 0.248", "H 1.516 1.015 -1.765", "H 0.193 0.270 -2.073", "H -1.520 0.022 -0.789", "H -1.884 1.160 -1.807", "H 0.894 -2.351 -0.398", "H 1.605 -1.153 -1.092"], "saddle 1": ["O -1.689 0.490 -1.160", "Si -0.521 1.557 -0.719", "O -0.420 1.906 0.883", "F -1.298 2.941 -1.194", "Ge 1.457 1.683 -2.029", "O 0.736 -0.564 -0.026", "O -1.574 -2.152 2.335", "O -1.187 -2.110 -0.461", "O 0.450 -0.183 2.435", "H 1.611 -0.723 -0.405", "H -0.073 1.229 1.511", "H 1.589 0.463 -2.965", "H 1.499 2.948 -2.922", "H 2.716 1.719 -1.136", "H 0.711 -0.425 1.458", "H -1.524 -2.267 1.362", "H -1.567 -0.474 -0.987", "H -0.872 -1.491 2.517", "H -1.027 -2.800 -1.120", "H 1.272 -0.144 2.945", "H -0.289 -1.605 -0.323"], "intermediate 1": ["O -1.745 1.078 0.784", "Si -0.100 1.207 0.390", "O 0.907 1.910 1.546", "F -0.409 2.805 -0.318", "Ge 0.713 0.577 -1.781", "O -0.643 -2.632 -0.271", "O 2.861 -1.157 0.987", "O 0.219 -0.410 1.035", "O -3.044 -1.131 -0.378", "H -2.247 1.875 0.557", "H 0.955 2.874 1.466", "H -0.370 0.788 -2.872", "H 1.202 -0.883 -1.954", "H 1.902 1.472 -2.222", "H -0.187 -2.631 -1.126", "H 3.343 -0.413 1.377", "H 1.913 -0.874 1.006", "H -0.052 -0.526 1.960", "H -0.281 -1.836 0.199", "H -2.644 -0.337 0.041", "H -2.290 -1.757 -0.426"], "saddle 2": ["O -1.032 0.203 -0.248", "Si -1.465 -0.926 0.872", "O -2.351 -2.241 0.387", "F -2.797 -0.081 1.388", "Ge 0.887 -2.516 0.026", "O 1.478 3.054 -0.864", "O 1.208 0.460 -1.742", "O -0.746 -0.909 2.369", "O -1.019 2.894 0.274", "H 1.404 1.388 -1.461", "H -1.827 -2.965 0.015", "H 2.268 -1.775 -0.231", "H 1.451 -3.707 0.912", "H 0.808 -3.294 -1.353", "H 1.453 3.705 -1.582", "H -1.006 3.023 1.235", "H 1.905 -0.087 -1.343", "H 0.096 -1.384 2.412", "H 0.583 3.102 -0.442", "H -0.192 0.140 -0.773", "H -1.107 1.918 0.149"], "intermediate 2": ["O -1.066 1.118 2.463", "Si 0.418 1.009 1.826", "O 1.124 -0.449 1.929", "F 1.316 1.961 2.770", "Ge 0.809 -2.223 -0.849", "O 0.408 1.593 0.306", "O -1.683 0.531 -1.280", "O -3.079 0.104 1.038", "O 2.444 0.996 -1.286", "H -0.951 0.978 -0.803", "H 1.016 -1.081 1.153", "H -0.491 -1.950 -1.754", "H 1.813 -1.576 -1.930", "H 1.019 -3.714 -1.379", "H 2.443 1.503 -2.113", "H -1.304 -0.335 -1.527", "H -2.673 0.195 0.139", "H -1.838 0.714 1.972", "H -3.176 -0.851 1.174", "H 1.189 1.405 -0.292", "H 2.262 0.072 -1.558"], "saddle 3": ["O -0.539 -1.997 2.120", "Si -0.768 -0.424 1.732", "O -1.477 -0.212 0.312", "F -1.696 0.098 2.956", "Ge -1.287 2.571 -1.026", "O 0.804 -3.337 0.168", "O 0.603 0.458 1.899", "O 1.910 0.895 -0.479", "O 0.336 -1.239 -1.532", "H 0.347 -4.127 -0.157", "H -1.440 0.949 -0.214", "H 0.186 2.950 -1.467", "H -1.659 3.873 -0.223", "H -2.040 2.850 -2.380", "H -0.423 -0.907 -0.994", "H -0.064 -2.554 1.449", "H 1.120 0.641 1.078", "H 1.499 1.687 -0.872", "H 1.036 -0.583 -1.334", "H 0.688 -2.657 -0.545", "H 2.865 1.065 -0.490"], "the products' complex": ["O -1.140 -0.301 2.097", "Si 0.150 0.688 1.876", "O 1.507 -0.139 2.340", "F 0.067 1.769 3.099", "Ge 1.053 -1.921 -1.256", "O 0.227 1.402 0.474", "O -1.452 1.056 -1.484", "O -3.097 -0.259 0.216", "O 2.499 1.727 -0.845", "H -0.778 1.191 -0.740", "H 1.847 -0.789 1.706", "H -0.274 -1.990 -0.486", "H 1.320 -3.269 -1.951", "H 2.203 -1.623 -0.277", "H 1.648 1.594 -0.331", "H -1.024 0.438 -2.096", "H -2.587 0.219 -0.491", "H -3.835 0.329 0.437", "H -1.879 -0.264 1.436", "H 2.561 0.945 -1.412", "H 0.983 -0.804 -2.313"]}, "run_times": ["search by a learned potential (OrbMol-v2) plus a model of solvation, 2 runs (11 to 21 atoms): 298 to 1,479 s each on 16 vCPUs (AMD EPYC).", "convergence of saddles, with the descents to their ends, by B3LYP-D4 in C-PCM water, in PySCF, 5 runs (21 atoms): 401 to 585 s each on 8 vCPUs (AMD EPYC, Intel Xeon).", "relaxation of the lowest candidates by B3LYP-D4 in C-PCM water, in PySCF, 4 runs (21 atoms): 263 to 461 s each on 8 vCPUs (AMD EPYC).", "vibrations by B3LYP-D4 in C-PCM water, in PySCF, 7 runs (21 atoms): 372 to 714 s each on 16 vCPUs (AMD EPYC).", "def2-TZVPD single points in PySCF, in four functionals in SMD water, and in ωB97M-V also in C-PCM and a vacuum, 14 runs (3 to 21 atoms): 18 to 668 s each on 4 vCPUs (AMD EPYC, Intel Xeon).", "search by a learned potential (OrbMol-v2) plus a model of solvation, 4 runs (3 to 10 atoms): 10 to 236 s each on 4 vCPUs (AMD EPYC).", "relaxation of the lowest candidates by B3LYP-D4 in C-PCM water, in PySCF, 5 runs (3 to 11 atoms): 17 to 122 s each on 4 vCPUs (AMD EPYC, Intel Xeon).", "vibrations by B3LYP-D4 in C-PCM water, in PySCF, 5 runs (3 to 11 atoms): 7 to 152 s each on 4 vCPUs (AMD EPYC, Intel Xeon)."]}